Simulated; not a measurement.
{"formula": "La8SnSb3Te4", "space_group": "R-3m", "property": "optical response and colour of a metal", "method": {"name": "r²SCAN+rVV10", "program": "dft", "known_error": "In our tests on 21 metals, its reflectance near 633 nm missed the measured one by 4 percentage points in the median, but by 19 to 28 in copper, TiN and AuAl₂, and in an earlier test by 38 in VN."}, "notes": ["The spectrum is that of independent particles, without local fields or spin–orbit coupling. The free electrons' damping isn't calculated, but taken as 0.1 eV. The transitions between bands are smeared by 0.1 eV, and their lifetimes, which would smooth peaks and dips, are left out.", "A reflectance is a flat surface's at normal incidence, and the colour is that of its mirror reflection in daylight. They and ε are means over polarisations. The film is free-standing and has that mean ε, and the sunlight is AM1.5G. The sphere is far smaller than the wavelength, and a value for a range is a mean over photon energy.", "r²SCAN+rVV10 misplaces the f levels of La, so the transitions from or to them are unreliable.", "The lowest plasmon is taken as the first energy at which ε₁ rises through zero with an ε₂ under 2, or under 5 if that zero is sharp. The strongest peak of energy loss can lie far higher."], "values": {"unscreened_plasma_energy_of_free_electrons_eV": 3.5, "polarisation_of_plasmon_and_onset": "none, as they are those of the mean ε", "lowest_plasmon_eV": 1.0, "interband_onset_eV": null, "width_of_clear_window_above_plasmon_eV": 0.06, "reflectance_percent": {"450 nm": 32, "550 nm": 34, "633 nm": 30, "650 nm": 30}, "permittivity_at_633_nm": {"ε1": 8.4, "ε2": 6.3}, "interband_ε2": {"0.5 eV": 1.2, "0.75 eV": 0.54, "1 eV": 0.63, "1.25 eV": 3.4, "1.5 eV": 5.4, "2 eV": 6.4, "3 eV": 8.4, "5 eV": 8.8}, "colour_CIELAB": {"L*": 64, "a*": -3, "b*": 1, "C*": 3}, "sunlight_absorbed_by_an_opaque_piece_percent": 65, "daylight_through_a_10_nm_film_percent": 45, "width_of_hyperbolic_range_eV": 0.0, "absorption_of_a_small_sphere_in_water_um2_per_um3": {"400 to 700 nm": 12, "700 to 1350 nm": 8.6}, "mean_interband_ε2_from_800_to_2500_nm": 2.1}, "structure": {"cell": {"a": 9.211, "c": 22.541}, "sites": [["La", "6c", 0, 0, 0.253], ["La", "18h", 0.1656, 0.8344, 0.0802], ["Sn", "3a", 0, 0, 0], ["Sb", "9e", 0.5, 0, 0], ["Te", "3b", 0, 0, 0.5], ["Te", "9d", 0.5, 0, 0.5]], "relaxed_in": "r²SCAN+rVV10", "starting_structure": "a calculated one from the Alexandria database"}, "ground_state": {"method": "r²SCAN+rVV10", "program": "dft", "energy_above_hull_meV_per_atom": 2, "magnetic_order": "none"}, "notes_on_the_results": {"notes": ["With the transitions between bands, the lowest plasmon lies at 1.00 eV, where the mean ε₁ rises through zero and ε₂, with the free electrons' part, is 1.8. By axis, the lowest plasmons are: 1.00 eV across c and 1.02 eV along c.", "Up to 8 eV, the mean ε₂ of the transitions between bands has a local peak of 9.4 at 4.8 eV. It is already over 1 at 0.3 eV, the lowest energy that is looked at, so no onset is given. But it falls under 1 higher up. Counting only energies below 5 eV, it stays there longest from 0.55 eV, and that stretch ends at 1.07 eV. It stays under 1 from the plasmon up to 1.07 eV, which is a clear window of 0.06 eV, less than the transitions are smeared by.", "Between 0.5 and 5 eV, a small sphere of it in water absorbs with its most prominent peak at 0.91 eV, where its cross-section for each volume is 47 μm² per μm³ and ε is −3.3 + 2.1i for the polarisation that absorbs most. The sphere's plasmon needs ε₁ near −3.5 and a small ε₂.", "From 5.31 eV to 5.71 eV, ε₁ is negative for one polarisation and positive for another, and that is the widest of several such stretches. But to count as hyperbolic it has to be larger in size than ε₂ in both, and no such range is 0.05 eV wide. Within that stretch it comes nearest at 5.60 eV, where ε is 0.45 + 7.9i across c and −0.28 + 7.3i along c."]}, "run_times": {"this_property": ["r²SCAN+rVV10 single point with independent-particle optics (16 atoms, 5×5×5 k-mesh, 349 bands, k·p interpolation between the k-points): 67 s on 16 vCPUs (AMD EPYC)."]}}